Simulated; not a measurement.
{"formula": "RbMgAsI6", "space_group": "P312", "property": "point defect", "of": {"defect": "Li on Mg's site"}, "method": {"name": "DD-RSH-CAM supercell at one k-point, with the atoms held where r²SCAN+rVV10 left them after a search in PBEsol, and corrected for its size", "program": "VASP 6.6.1, with our DFT code for the band gap and the permittivities, and pydefect 0.10.1 for the correction", "known_error": "Four deep acceptors' levels were 0.4 to 1.2 eV deeper than measured."}, "notes": ["Charges from +1 to −1 were calculated, in a supercell of 54 atoms whose images lie 12.9 Å apart. There, at one mean-value k-point, away from Γ, VASP relaxed nine defect structures with PBEsol, and then, with r²SCAN+rVV10, the best at each charge that the defect held. A relaxation stops, often at its first step in the second functional, once it is predicted to gain under 4 meV more in the first or 8 meV in the second, and that gain is counted. One that runs out of steps may have up to 50 meV left. The size correction (after Kumagai and Oba) uses a static permittivity of 5.6 to 13.1 by axis.", "Only the nearest neighbours are listed, so longer bonds may be left out.", "The remaining notes are on the crystal's structure and ground state.", "The gap of a halide in r²SCAN+rVV10 is typically 25 to 35% too narrow, by our tests.", "With spin–orbit coupling a gap in r²SCAN+rVV10 is usually too narrow, so it needn't be nearer the real one than the gap without."], "structure": {"cell": {"a": 7.432, "c": 7.933}, "sites": [["Rb", "1a", 0, 0, 0], ["Mg", "1d", "1/3", "2/3", 0.5], ["As", "1f", "2/3", "1/3", 0.5], ["I", "6l", 0.3695, 0.003, 0.7104]], "relaxed_in": "r²SCAN+rVV10", "starting_structure": "a calculated one from the Alexandria database"}, "values": {"host_band_gap_eV": 4.02, "stable_charges": [0, -1], "further_charges_may_be_stable": true, "transition_levels": [{"charges": "0/-1", "above_valence_band_eV": 1.11, "below_conduction_band_eV": 2.91}]}, "ground_state": {"method": "r²SCAN+rVV10", "program": "our DFT code", "energy_above_hull_meV_per_atom": 56, "magnetic_order": "none"}, "notes_on_the_results": {"notes": ["VASP then ran DD-RSH-CAM on three of the defect's structures and on the perfect cell, with the atoms held. Those are the states that were stable in r²SCAN or might become so, and the hybrid hasn't tested any other charge. The valence-band top is the perfect cell's highest level, moved by r²SCAN's step from its k-point to the true top, and the gap of 4.0 eV is DD-RSH-CAM's by our DFT code. These values leave out spin–orbit coupling, which narrows the ground state's gap by 0.27 eV. DD-RSH-CAM's share of exact exchange falls from 100% at short range to 23% at long range, which is the inverse of the crystal's electronic permittivity, and is half way between at 0.4 Å.", "As the Fermi level rises through the gap, the defect's charge goes from 0 to −1. (0/−1) lies 1.11 eV above the valence-band top and 2.91 eV below the conduction-band bottom. No positive state was found to be stable in the gap (but no starting structure put a second hole into the first one's distortion).", "Counting from the valence-band top, the study from r²SCAN+rVV10's energies, in HSE06's gap of 3.2 eV, has (0/−1) at 1.20 eV. That puts (0/−1) 2.02 eV below HSE06's conduction-band bottom. That study's energy at a charge of 0 isn't plain r²SCAN's, whose self-interaction tends to spread a carrier. The trapped hole's energy is taken from its orbital, as calculated in the same structure without that carrier.", "At a charge of −1, it has 6 I at 2.93 Å, where Mg had 6 I at 2.90 Å. At a charge of 0, with one unpaired electron and 92% of the atoms' spin on two I, it has 5 I at 2.80 to 3.19 Å, where Mg had 6 I at 2.90 Å (of which 1 I is now 3.79 Å away), and lies 0.5 Å off the site, and two I have formed a bond of 3.28 Å.", "With self-interaction taken out, the study in r²SCAN traps a hole 1.20 eV from the valence-band top, at a charge of 0. Methods can differ by half an eV or more on such a carrier, even on one structure."]}, "run_times": {"this_property": ["Our DFT code, r²SCAN DFPT permittivity and Born charges with their ground state (9 atoms, 4×4×4 k-mesh, further k-points of its own for the field's response): 33 s on 16 vCPUs (Intel Xeon).", "Our DFT code, RPA@r²SCAN dielectric matrix at one q-point with its ground state (9 atoms, 4 k-points, 1,583 empty bands, 150 eV screening cutoff): 83 s on 16 vCPUs (Intel Xeon).", "Our DFT code, DD-RSH-CAM single point (9 atoms, 3×3×3 k-mesh): 84 s on 16 vCPUs (Intel Xeon).", "Our DFT code, DD-RSH-CAM's screened stand-in single point with band energies (9 atoms, 3×3×3 k-mesh, bands at 4 k-points): 3.2 min on 16 vCPUs (Intel Xeon).", "Our DFT code, r²SCAN single point, 2 runs (9 atoms): 11 s (3×3×3 k-mesh) and 23 s (5×5×5 k-mesh) on 4 vCPUs (Intel Xeon).", "Our DFT code, r²SCAN single point with band energies, 4 runs (9 atoms): from 13 s (4×4×4 k-mesh, bands at 4 k-points) to 30 s (3×3×3 k-mesh, bands at 36 k-points) on 4 vCPUs (Intel Xeon), summing to 1.7 min.", "Our DFT code, HSE06 single point with band energies (9 atoms, 3×3×3 k-mesh, bands at 4 k-points): 74 s on 16 vCPUs (Intel Xeon).", "Our DFT code, r²SCAN DFPT Γ-point phonons, permittivity and Born charges with their ground state (9 atoms, 4×4×4 k-mesh, further k-points of its own for the field's response): 75 s on 16 vCPUs (Intel Xeon).", "pydefect, finite-size charge corrections, 16 runs: 2 to 4 s each on 4 vCPUs, summing to 42 s.", "Its runs, timed or not, include those on the perfect crystal, and the semilocal search for the defect's structures."]}}